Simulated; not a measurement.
{"series": "Capture at the (+2/+1) level of interstitial Si, in several hosts", "what_changes": "the host", "about": "These values are gathered from the members' own records, and the series may have further members that aren't given here. A pair of members is compared in the methods that have both. The methods disagree on it if two put it in opposite orders, each by more than any stated margin, and it's otherwise too close to tell if one is within that margin. Signs are counted likewise. A percentage is null where the mean size is within the margin. Agreement between methods doesn't show that they're right.", "quantities": [{"quantity": "the level above the valence band, in eV", "methods_and_checks": ["DFT, in supercells of 120 to 224 sites, with the screened hybrid HSE06, r²SCAN with 1/ε∞ of exact exchange (DD-r²SCAN), the middle-range hybrid HISS and plain r²SCAN. Each has its own band edges and its own curves, along the line between the two charges' minima. A small v is a vacancy. HSE06's levels passed their lab check, missing 55 measured ones, mostly in Si, Ge and GaN, by 0.13 eV on average (10% of the gap), while HISS's and r²SCAN's failed it. HSE06's differences within a host missed by 0.14 eV, nearly their own mean size, its only three in oxides were about 0.4 eV too shallow, and no gate oxide or silicon nitride was checked."], "members": [{"member": "Si_i in silicon", "note": "+1 is never the stable charge.", "HSE06": 0.69, "DD-r²SCAN": 0.61, "HISS": 0.84, "r²SCAN": 0.41}, {"member": "Si_i in β-Si₃N₄", "note": "Its own record has further notes.", "HSE06": 2.2, "DD-r²SCAN": 2.7, "HISS": 2.66, "r²SCAN": 1.57}], "agreement": {"margin": 0.03, "all methods": {"on_each_member's_sign": {"agree": 2, "disagree": 0}, "on_each_pair's_order": {"agree": 1, "disagree": 0}}, "DD-r²SCAN against HSE06": {"on_each_member's_sign": {"agree": 2, "disagree": 0}, "on_each_pair's_order": {"agree": 1, "disagree": 0}, "mean_difference": 0.21, "mean_absolute_difference_as_percent_of_the_mean_size": 20.1, "mean_absolute_difference_in_changes_between_members_as_percent_of_their_mean_size": 38.4}, "HISS against HSE06": {"on_each_member's_sign": {"agree": 2, "disagree": 0}, "on_each_pair's_order": {"agree": 1, "disagree": 0}, "mean_difference": 0.305, "mean_absolute_difference_as_percent_of_the_mean_size": 21.1, "mean_absolute_difference_in_changes_between_members_as_percent_of_their_mean_size": 20.5}, "r²SCAN against HSE06": {"on_each_member's_sign": {"agree": 2, "disagree": 0}, "on_each_pair's_order": {"agree": 1, "disagree": 0}, "mean_difference": -0.455, "mean_absolute_difference_as_percent_of_the_mean_size": 31.5, "mean_absolute_difference_in_changes_between_members_as_percent_of_their_mean_size": 23.2}}}, {"quantity": "the mean of the two charges' relaxation energies, in eV", "methods_and_checks": ["DFT, in supercells of 120 to 224 sites, with the screened hybrid HSE06, r²SCAN with 1/ε∞ of exact exchange (DD-r²SCAN), the middle-range hybrid HISS and plain r²SCAN. Each has its own band edges and its own curves, along the line between the two charges' minima. A small v is a vacancy. These missed their lab check: 20 in HSE06, mostly in GaN, were too large by 0.17 eV on average (53% of their mean), as an offset and not a factor, though changes within a host were good to 28%."], "members": [{"member": "Si_i in silicon", "note": "+1 is never the stable charge. HSE06's, DD-r²SCAN's, HISS's and r²SCAN's rest on an extended curve.", "HSE06": 0.29, "DD-r²SCAN": 0.32, "HISS": 0.36, "r²SCAN": 0.29}, {"member": "Si_i in β-Si₃N₄", "note": "Its own record has further notes.", "HSE06": 0.74, "DD-r²SCAN": 0.77, "HISS": 0.81, "r²SCAN": 0.69}], "agreement": {"margin": 0.03, "all methods": {"on_each_member's_sign": {"agree": 2, "disagree": 0}, "on_each_pair's_order": {"agree": 1, "disagree": 0}}, "DD-r²SCAN against HSE06": {"on_each_member's_sign": {"agree": 2, "disagree": 0}, "on_each_pair's_order": {"agree": 1, "disagree": 0}, "mean_difference": 0.03, "mean_absolute_difference_as_percent_of_the_mean_size": 5.8, "mean_absolute_difference_in_changes_between_members_as_percent_of_their_mean_size": 0.0}, "HISS against HSE06": {"on_each_member's_sign": {"agree": 2, "disagree": 0}, "on_each_pair's_order": {"agree": 1, "disagree": 0}, "mean_difference": 0.07, "mean_absolute_difference_as_percent_of_the_mean_size": 13.6, "mean_absolute_difference_in_changes_between_members_as_percent_of_their_mean_size": 0.0}, "r²SCAN against HSE06": {"on_each_member's_sign": {"agree": 2, "disagree": 0}, "on_each_pair's_order": {"agree": 1, "disagree": 0}, "mean_difference": -0.025, "mean_absolute_difference_as_percent_of_the_mean_size": 4.9, "mean_absolute_difference_in_changes_between_members_as_percent_of_their_mean_size": 11.1}}}, {"quantity": "the classical barrier to capturing a hole, in eV, where the level is in the gap and the curves give one under 2.5", "methods_and_checks": ["DFT, in supercells of 120 to 224 sites, with the screened hybrid HSE06, r²SCAN with 1/ε∞ of exact exchange (DD-r²SCAN), the middle-range hybrid HISS and plain r²SCAN. Each has its own band edges and its own curves, along the line between the two charges' minima. A small v is a vacancy. These missed their lab check: half of 16 in HSE06 were 0.12 to 2.3 eV where the measured activation energy is under 0.09, so a high one doesn't show that the real capture is slow."], "members": [{"member": "Si_i in silicon", "note": "+1 is never the stable charge.", "HSE06": 0.09, "DD-r²SCAN": 0.03, "r²SCAN": 0.0}, {"member": "Si_i in β-Si₃N₄", "note": "Its own record has further notes. HSE06's is not found, as the level stops moving."}]}]}